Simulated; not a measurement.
{"formula": "C7H6S5", "space_group": "P-1", "property": "spin–orbit splittings at the band edges", "method": {"name": "r²SCAN with spin–orbit coupling", "program": "dft", "known_error": "In our tests on 11 semiconductors with no atom heavier than tellurium, r²SCAN's split-off energies were typically 5% under the measured ones (in Carrier and Wei, arXiv:cond-mat/0403409), while its gaps are usually too narrow, and its spin splittings have had only one test against measurement (Sakano et al., arXiv:1205.3005)."}, "notes": ["The bands, and so the gap, were made self-consistent with spin–orbit coupling, with no atom moved.", "The crystal has an inversion, which with time reversal keeps every level twofold, so no band's spins are split.", "Coordinates of k are in the reciprocal axes of the conventional cell."], "caution": "The crystal's structure or ground state is in some doubt; see the notes after the results.", "values": {"r²SCAN_gap_without_the_coupling_eV": 1.51, "r²SCAN_gap_with_the_coupling_eV": 1.51, "valence_top_at": "near k = (0.42, 0.04, 0.17)", "conduction_bottom_at": "near k = (0.4, 0.4, 0.19)", "valence_spin_splitting_meV": 0, "valence_spin_splitting_coefficient_α_eV_Å": 0, "conduction_spin_splitting_meV": 0, "conduction_spin_splitting_coefficient_α_eV_Å": 0}, "structure": {"cell": {"a": 6.812, "b": 7.021, "c": 10.442, "alpha": 86.42, "beta": 83.53, "gamma": 72.87}, "sites": [["C", "2i", 0.1559, 0.4474, 0.2248], ["C", "2i", 0.2205, 0.225, 0.2337], ["C", "2i", 0.2343, 0.125, 0.348], ["C", "2i", 0.227, 0.0311, 0.5908], ["C", "2i", 0.2715, 0.1214, 0.1086], ["C", "2i", 0.2786, 0.7611, 0.7746], ["C", "2i", 0.2901, 0.8552, 0.5299], ["H", "2i", 0.0276, 0.5015, 0.1645], ["H", "2i", 0.1088, 0.5165, 0.3185], ["H", "2i", 0.1352, 0.1618, 0.0545], ["H", "2i", 0.2833, 0.5005, 0.1781], ["H", "2i", 0.3246, 0.9592, 0.119], ["H", "2i", 0.3911, 0.172, 0.0493], ["S", "2i", 0.1752, 0.2489, 0.4968], ["S", "2i", 0.2031, 0.0203, 0.7574], ["S", "2i", 0.2924, 0.6383, 0.9144], ["S", "2i", 0.3146, 0.8603, 0.3627], ["S", "2i", 0.3382, 0.6421, 0.6276]], "relaxed_in": "r²SCAN+rVV10", "starting_structure": "a measured one from the Crystallography Open Database"}, "ground_state": {"method": "r²SCAN+rVV10", "program": "dft", "energy_above_hull_meV_per_atom": 206, "magnetic_order": "none"}, "notes_on_the_results": {"notes": ["Without the coupling, neither edge is a threefold level that lies clear of the other bands, so no split-off energy is given.", "The remaining notes are on the crystal's structure and ground state.", "Its volume ends 6% smaller than in the measured structure from which it began. The calculation leaves out thermal and zero-point expansion.", "In our tests on crystals of molecules, so narrow a gap in r²SCAN+rVV10 was typically 25 to 40% narrower than HSE06's, which may itself be too narrow."]}, "run_times": {"this_property": ["r²SCAN single point, 2 runs (36 atoms): 7 s (24 k-points) and 11 s (90 k-points) on 16 vCPUs (AMD EPYC).", "r²SCAN single point with band energies, 3 runs (36 atoms, 24 k-points): from 7 s (bands at 15 k-points) to 13 s (bands at 110 k-points) on 16 vCPUs (AMD EPYC), summing to 32 s.", "r²SCAN+SOC single point with band energies (36 atoms, 24 k-points, with a search for the band edges over many further k-points): 17 s on 16 vCPUs (AMD EPYC).", "Together these used 18 vCPU-minutes."]}}